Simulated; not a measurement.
{"formula": "CH3O7PrS", "space_group": "P4_3", "property": "relaxed structure and formation energy", "method": {"name": "r²SCAN+rVV10", "program": "our DFT code", "known_error": "On molecular and organic crystals with hydrogen in our tests, none with a Hubbard U, it put 14 formation energies 0.1 eV per atom below their measured enthalpies, and made volumes 5% too small, on average. Its competing phases and elements may have used any of our builds. Put on one zero, their energies agreed within 0.13 meV per atom in nine of ten, but about one magnetic run in fifty ended in another state."}, "notes": ["The hull is built from a list of measured and predicted phases of these elements, in the same method. Most of those were relaxed by a learned potential and then loosely by DFT, which in a few left the potential's cell as it was.", "The formation energy leaves out zero-point energy, which matters with so much hydrogen.", "The groups are judged by their atoms' distances, and leave out bonds to metals.", "A label such as H1 counts that element's sites, in the structure's order.", "Our list of phases has no other structure of this formula, so none was compared.", "Pr is calculated as trivalent, with its 4f electrons held in the core, so their moment and levels are left out. Its PAW file is pslibrary's, regenerated with an added f projector that was set by agreement with VASP.", "Holding 4f in the core leaves false steps in formation energy from one lanthanide to the next. In our tests against measurement, and relative to La₂O₃, the sesquioxides in plain r²SCAN are bound too weakly by 0.4 eV for each Pr, 0.25 for Nd and 0.1 for Sm, and too strongly by up to 0.1 for Tb to Er and 0.2 for Tm. Gd's and Lu's, with 4f in the valence, are 0.15 and 0.2 too weak on that scale. The steps are smaller in alloys. The energy above the hull mostly cancels these steps. A frozen 4f shell overstates the lanthanides' contraction. In our r²SCAN tests against measured cells, insulators' volumes were typically 2% too large with Pr or Nd and 1 to 2% too small with Dy to Tm, against 0.5% too large with Y, La or Lu. Pr's filled 4f level can really lie above the anions' bands, and narrow the gap greatly. Pr₂O₃'s measured optical gap is 3.9 eV (quoted by Boust et al., arXiv:2110.00400), while in our test HSE06 gave 5.3 with Pr's 4f shell frozen.", "The gap in r²SCAN+rVV10 is usually too narrow, unless a real 4f level lies inside it."], "structure": {"cell": {"a": 6.903, "c": 11.646}, "sites": [["Pr", "4a", 0.1092, 0.3533, 0], ["H", "4a", 0.0039, 0.8348, 0.9575], ["H", "4a", 0.1715, 0.5944, 0.7739], ["H", "4a", 0.3728, 0.5363, 0.8206], ["C", "4a", 0.0913, 0.8434, 0.0359], ["S", "4a", 0.2567, 0.384, 0.3106], ["O", "4a", 0.0084, 0.8577, 0.3227], ["O", "4a", 0.1363, 0.3259, 0.2116], ["O", "4a", 0.1352, 0.4662, 0.4015], ["O", "4a", 0.1366, 0.6909, 0.0882], ["O", "4a", 0.2108, 0.6441, 0.6058], ["O", "4a", 0.2392, 0.5618, 0.8445], ["O", "4a", 0.3998, 0.5336, 0.2744]], "relaxed_in": "r²SCAN+rVV10", "before_relaxation": {"source": "a measured one from the Crystallography Open Database", "space_group": "P4_3", "cell": {"a": 6.987, "c": 11.737}, "sites": [["Pr", "4a", 0.114, 0.3676, 0], ["H", "4a", 0.027, 0.861, 0.9757], ["H", "4a", 0.18, 0.61, 0.7937], ["H", "4a", 0.362, 0.544, 0.8187], ["C", "4a", 0.1111, 0.8623, 0.0366], ["S", "4a", 0.2366, 0.3864, 0.308], ["O", "4a", 0.0236, 0.8403, 0.3257], ["O", "4a", 0.1148, 0.3591, 0.2071], ["O", "4a", 0.1184, 0.4417, 0.4055], ["O", "4a", 0.1532, 0.7089, 0.0848], ["O", "4a", 0.2088, 0.6659, 0.5872], ["O", "4a", 0.253, 0.5692, 0.8429], ["O", "4a", 0.3787, 0.539, 0.2851]]}}, "values": {"formation_energy_eV_per_atom": -1.811, "energy_above_hull_meV_per_atom": 25, "band_gap_eV": 5.07, "gap_is_direct": false, "least_direct_gap_eV": 5.09, "density_g_per_cm3": 3.59, "volume_Å3_per_atom": 10.67, "magnetic_order_without_4f_moments": "none", "covalent_groups_of_non_metals_per_formula_unit": {"CHO2": 1, "H2O": 1, "SO4": 1}, "dimensions_of_bonding": 3, "is_polar": true, "nearest_neighbours_Å": {"H–O": 0.97, "H–C": 1.1, "C–O": 1.26, "S–O": 1.47, "Pr–O": 2.39}, "neighbours": {"Pr": "9 O at 2.39 to 2.77 Å [1 more O at 3.39 Å]", "H1": "1 C at 1.10 Å", "H2": "1 O at 0.97 Å, facing 1 O at 2.01 Å (O–H···O 143°)", "H3": "1 O at 0.98 Å, facing 1 O at 1.73 Å (O–H···O 174°)", "C": "1 H at 1.10 Å and 2 O at 1.26 and 1.27 Å (O–C–O 121°)", "S": "4 O (1 at 1.47, 2 at 1.48 and 1 at 1.49 Å)", "O1 and O4": "1 C at 1.26 to 1.27 Å and 2 Pr at 2.54 to 2.77 Å", "O2, O3, O5 and O7": "1 S at 1.47 to 1.49 Å and 1 Pr at 2.39 to 2.53 Å", "O6": "2 H at 0.97 and 0.98 Å (105° apart) and 1 Pr at 2.48 Å"}, "shortest_distances_of_other_pairs_Å": {"Pr–C": 3.1}, "lowest_mixture_of_other_formulas": [{"formula": "Pr(SO4)(OH)", "space_group": "P2_1/c", "share_of_atoms": 0.41, "formation_energy_eV_per_atom": -2.32, "structure_is_from": "the Materials Project"}, {"formula": "H2O", "space_group": "R-3", "share_of_atoms": 0.269, "formation_energy_eV_per_atom": -1.067, "structure_is_from": "the Materials Project"}, {"formula": "Pr2(CO3)3", "space_group": "I2_13", "share_of_atoms": 0.179, "formation_energy_eV_per_atom": -2.436, "structure_is_by_analogy": true}, {"formula": "CO2", "space_group": "Pa-3", "share_of_atoms": 0.115, "formation_energy_eV_per_atom": -1.384, "structure_is_from": "the Materials Project"}, {"formula": "S", "share_of_atoms": 0.026}], "energy_above_that_mixture_meV_per_atom": 25}, "measured": ["Measured at an unlisted temperature: a = 6.987 Å and c = 11.737 Å (Ju et al., Inorganic Chemistry, 2012; COD 4331352). The relaxed volume is 3.1% smaller. In the measured cell, the relaxed fractional coordinates put every atom but H within 0.28 Å of its measured place, and every H within 0.34 Å. A measured place of H is often rough, above all where it was found with X-rays, which hardly see H and put it too near the atom that it is bonded to.", "Measured: volume 11.02 Å³/atom (296 K, diffraction)."], "notes_on_the_results": {"notes": ["DFT reaches this structure both by itself and after a learned potential has taken the relaxation's first steps. No distortion of lower symmetry was looked for, except any that an order of spins or orbitals brings, so the crystal may be unstable against one.", "Through its 9 O, Pr shares corners with 4 Pr and 4 S. Through its 4 O, S shares corners with 4 Pr. That count leaves out C.", "The formation energy is relative to double hcp Pr, H₂ molecules, graphite, orthorhombic S₈ and O₂ molecules.", "The relaxed crystal is itself among the listed phases, one from the Materials Project, and the Materials Project or the COD lists a sample in its space group.", "No moments survive from a start with parallel spins.", "The band gap is indirect, from M to Γ. The least direct gap lies at M."]}, "run_times": {"relaxation_and_ground_state": ["The learned potential PET-OMat, first guess at the structure, which DFT may not use (52 atoms): 19 s on 4 vCPUs (AMD EPYC).", "Our DFT code, r²SCAN+rVV10 single point, 3 runs (52 atoms): from 19 s (16 k-points, spin-polarised) to 19 s (64 k-points) on 16 vCPUs (AMD EPYC), summing to 57 s.", "Our DFT code, r²SCAN+rVV10 relaxation, 2 runs (52 atoms): 32 s (18 k-points, 9 steps) and 46 s (16 k-points, 13 steps) on 16 vCPUs (AMD EPYC).", "Our DFT code, r²SCAN+rVV10 single point with band energies, 3 runs (52 atoms, 16 k-points): from 20 s (bands at 20 k-points) to 35 s (bands at 26 k-points) on 16 vCPUs (AMD EPYC), summing to 83 s.", "Together these used 59 vCPU-minutes."]}}